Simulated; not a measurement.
{"formula": "La2NiGe3", "space_group": "P6/mmm", "property": "electric field gradients and quadrupole couplings", "method": {"name": "r²SCAN", "program": "our DFT code", "known_error": "In our tests on 74 crystals, 83 quadrupole couplings of various elements lay typically 10% from the measured ones, and within 25% four times in five, though small ones can be far off."}, "notes": ["The gradients are for atoms at rest. Vzz is the tensor's principal value of largest size. A coupling is the size of eQVzz/h, for the isotope's tabulated quadrupole moment Q (Stone, IAEA, INDC(NDS)-0833, 2021). A site's number counts its element's sites in the structure's order.", "The gradient at Ni is less sure than the known error says. In our repeats of gradients over 0.3 × 10²¹ V/m² that passed our other checks, our DFT code's and VASP's sizes differed by over a quarter at 17 of 48 sites of Ni and 12 of 44 of Ir, against 4% of all others."], "caution": "Some of these results are doubtful; see the notes after them.", "values": {"sites": {"La1": {"Vzz_1e21_V_per_m2": 3.9, "asymmetry": 0.0, "Vzz_axis": "along c", "isotope": "139La", "quadrupole_coupling_size_MHz": 19.4, "highest_NQR_line_MHz": 4.16}, "La2": {"Vzz_1e21_V_per_m2": 2.1, "asymmetry": 0.05, "Vzz_axis": "at right angles to c", "isotope": "139La", "quadrupole_coupling_size_MHz": 10.4, "highest_NQR_line_MHz": 2.24}, "Ni": {"Vzz_1e21_V_per_m2": 2.29, "asymmetry": 0.0, "isotope": "61Ni", "quadrupole_coupling_size_MHz": 8.96, "highest_NQR_line_MHz": 4.48}, "Ge": {"Vzz_1e21_V_per_m2": 8.86, "asymmetry": 0.47, "isotope": "73Ge", "quadrupole_coupling_size_MHz": 42.0, "highest_NQR_line_MHz": 6.88}}}, "structure": {"cell": {"a": 8.37, "c": 4.395}, "sites": [["La", "1a", 0, 0, 0], ["La", "3f", 0.5, 0, 0], ["Ni", "2d", "1/3", "2/3", 0.5], ["Ge", "6m", 0.1733, 0.3466, 0.5]], "relaxed_in": "r²SCAN", "starting_structure": "a guess, made by putting other elements into another crystal's structure, and relaxing or resizing it with learned potentials"}, "ground_state": {"method": "r²SCAN", "program": "our DFT code", "energy_above_hull_meV_per_atom": 0, "magnetic_order": "none"}, "notes_on_the_results": {"notes": ["At Ni and Ge, a coarser mesh of k-points may change the gradient by up to a quarter, or by 0.04 × 10²¹ V/m² where it is small."]}, "run_times": {"this_property": ["Our DFT code, r²SCAN single point with electric field gradients (12 atoms, 960 k-points): 17 s on 16 vCPUs (AMD EPYC).", "Our DFT code, r²SCAN single point with electric field gradients (12 atoms, 396 k-points): 25 s on 4 vCPUs (AMD EPYC).", "Together these used 6.2 vCPU-minutes."]}}